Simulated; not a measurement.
{"formula": "RbLuGeSe3", "space_group": "P2_1/m", "property": "relaxed structure and formation energy", "method": {"name": "r²SCAN+rVV10", "program": "dft"}, "notes": ["A learned potential took the relaxation's first steps, and DFT finished it. No distortion of lower symmetry was looked for, except any that an order of spins or orbitals brings, so the crystal may be unstable against one.", "The hull is built from a list of measured and predicted phases of these elements, in the same method. Most of those were relaxed by a learned potential and then loosely by DFT, which in a few left the potential's cell as it was.", "A label such as Se1 counts that element's sites, in the structure's order.", "The formation energy is relative to bcc Rb, hcp Lu (ferromagnetic in r²SCAN+rVV10, unlike the real metal; the moments lower that metal by about 25 meV per Lu atom), diamond Ge and trigonal Se.", "Our list of phases has no other structure of this formula, so none was compared.", "The gap in r²SCAN+rVV10 is typically 20 to 30% too narrow, by our tests."], "structure": {"cell": {"a": 8.697, "b": 3.968, "c": 10.98, "beta": 110.93}, "sites": [["Rb", "2e", 0.2295, 0.25, 0.2765], ["Lu", "2e", 0.6313, 0.25, 0.1558], ["Ge", "2e", 0.1269, 0.25, 0.5569], ["Se", "2e", 0.121, 0.25, 0.7777], ["Se", "2e", 0.6062, 0.25, 0.898], ["Se", "2e", 0.6677, 0.25, 0.4228]], "relaxed_in": "r²SCAN+rVV10", "before_relaxation": {"source": "a calculated one from the Open Quantum Materials Database", "space_group": "P2_1/m", "cell": {"a": 8.865, "b": 4.023, "c": 11.17, "beta": 110.8}, "sites": [["Rb", "2e", 0.2281, 0.25, 0.2732], ["Lu", "2e", 0.6323, 0.25, 0.1543], ["Ge", "2e", 0.1278, 0.25, 0.5609], ["Se", "2e", 0.1232, 0.25, 0.782], ["Se", "2e", 0.6006, 0.25, 0.8968], ["Se", "2e", 0.67, 0.25, 0.4191]]}}, "values": {"formation_energy_eV_per_atom": -1.393, "energy_above_hull_meV_per_atom": 5, "cohesive_energy_eV_per_atom": 4.32, "band_gap_eV": 1.21, "gap_is_direct": false, "least_direct_gap_eV": 1.27, "density_g_per_cm3": 5.35, "volume_Å3_per_atom": 29.5, "magnetic_order": "none", "dimensions_of_bonding": 3, "is_polar": false, "nearest_neighbours_Å": {"Ge–Se": 2.44, "Lu–Se": 2.76, "Rb–Se": 3.41}, "neighbours": {"Rb": "7 Se at 3.41 to 3.68 Å and 1 Ge at 3.50 Å", "Lu": "6 Se (1 at 2.76, 2 at 2.77 and 3 at 2.83 Å) [LuSe₆ octahedron]", "Ge": "3 Se (1 at 2.44 and 2 at 2.63 Å) and 2 Ge at 2.90 Å [GeSe₃, with angles of 98 and 100°]", "Se1": "1 Ge at 2.44 Å, 2 Lu at 2.83 Å and 2 Rb at 3.51 Å", "Se2": "3 Lu (1 at 2.76 and 2 at 2.77 Å) and 2 Rb at 3.41 Å", "Se3": "2 Ge at 2.63 Å, 1 Lu at 2.83 Å and 3 Rb (1 at 3.57 and 2 at 3.68 Å)"}, "shortest_distances_of_other_pairs_Å": {"Lu–Ge": 3.68, "Lu–Lu": 3.91, "Rb–Rb": 3.97}, "lowest_mixture_of_other_formulas": [{"formula": "Rb2Ge2Se5", "space_group": "C2/c", "share_of_atoms": 0.375, "formation_energy_eV_per_atom": -0.811, "structure_is_from": "the Materials Project"}, {"formula": "RbLuSe2", "space_group": "R-3m", "share_of_atoms": 0.333, "formation_energy_eV_per_atom": -1.97, "structure_is_from": "the Materials Project"}, {"formula": "Lu2Se3", "space_group": "Fddd", "share_of_atoms": 0.208, "formation_energy_eV_per_atom": -2.095, "structure_is_from": "the Materials Project"}, {"formula": "Ge", "share_of_atoms": 0.083}], "energy_above_that_mixture_meV_per_atom": 5}, "notes_on_the_results": {"notes": ["Through its 6 Se, Lu shares edges with 4 Lu and 2 Ge. Through its 3 Se, Ge shares edges with 2 Lu, and corners with 2 Ge (Ge–Se–Ge 98°). That count leaves out Rb.", "No moments survive from a start with parallel spins.", "The band gap is indirect, from a point near k = (0.32, 0.09, −0.33) to Γ. At their nearest, the two edges' k-points lie 0.29 Å⁻¹ apart. The least direct gap lies at Γ. Here k is in the reciprocal axes of the conventional cell."], "on_the_method": {"known_error": "On compounds with a large volume per atom in our tests, it missed measured formation enthalpies by 0.06 eV per atom and volumes by 1.7% on average. Its competing phases and elements may have used any of our builds. Put on one zero, their energies agreed within 0.13 meV per atom in nine of ten, but about one magnetic run in fifty ended in another state."}}, "run_times": {"relaxation_and_ground_state": ["The learned potential PET-MAD, first guess at the structure, which DFT may not use (12 atoms): 10 s on 4 vCPUs (Intel Xeon).", "r²SCAN+rVV10 single point (12 atoms, 30 k-points, spin-polarised): 33 s on 4 vCPUs (Intel Xeon).", "r²SCAN+rVV10 single point (12 atoms, 120 k-points): 17 s on 16 vCPUs (Intel Xeon).", "r²SCAN+rVV10 relaxation (12 atoms, 30 k-points, 8 steps): 14 s on 16 vCPUs (Intel Xeon).", "r²SCAN+rVV10 single point with band energies, 3 runs (12 atoms, 30 k-points): from 11 s (bands at 35 k-points) to 19 s (bands at 30 k-points) on 16 vCPUs (Intel Xeon), summing to 46 s.", "Together these used 23 vCPU-minutes."]}}